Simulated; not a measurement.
{"formula": "Tl6PbBr8", "space_group": "R-3", "property": "spin–orbit splittings at the band edges", "method": {"name": "r²SCAN with spin–orbit coupling", "program": "dft", "known_error": "In our tests on 11 semiconductors with no atom heavier than tellurium, r²SCAN's split-off energies were typically 5% under the measured ones (in Carrier and Wei, arXiv:cond-mat/0403409), while its gaps are usually too narrow, and its spin splittings have had only one test against measurement (Sakano et al., arXiv:1205.3005)."}, "notes": ["The bands, and so the gap, were made self-consistent with spin–orbit coupling, with no atom moved.", "The crystal has an inversion, which with time reversal keeps every level twofold, so no band's spins are split.", "Coordinates of k are in the reciprocal axes of the conventional cell.", "The remaining notes are on the crystal's structure and ground state.", "Without spin–orbit coupling, the gap in r²SCAN+rVV10 of a halide of Tl or Pb is typically about 10% too narrow.", "With spin–orbit coupling a gap in r²SCAN+rVV10 is usually too narrow, so it needn't be nearer the real one than the gap without."], "structure": {"cell": {"a": 9.736, "c": 19.26}, "sites": [["Tl", "18f", 0.0141, 0.401, 0.9226], ["Pb", "3a", 0, 0, 0], ["Br", "6c", 0, 0, 0.3332], ["Br", "18f", 0.0042, 0.2565, 0.0884]], "relaxed_in": "r²SCAN+rVV10", "starting_structure": "a calculated one from the Alexandria database"}, "values": {"r²SCAN_gap_without_the_coupling_eV": 3.27, "r²SCAN_gap_with_the_coupling_eV": 2.79, "valence_top_at": "near k = (0.42, 0.17, 0.13)", "conduction_bottom_at": "near k = (0.52, −0.21, 0.79)", "valence_spin_splitting_meV": 0, "valence_spin_splitting_coefficient_α_eV_Å": 0, "conduction_spin_splitting_meV": 0, "conduction_spin_splitting_coefficient_α_eV_Å": 0}, "ground_state": {"method": "r²SCAN+rVV10", "program": "dft", "energy_above_hull_meV_per_atom": 36, "magnetic_order": "none"}, "notes_on_the_results": {"notes": ["Without the coupling, neither edge is a threefold level that lies clear of the other bands, so no split-off energy is given."]}, "run_times": {"this_property": ["r²SCAN single point, 2 runs (15 atoms): 9 s (3×3×3 k-mesh) and 13 s (80 k-points) on 4 vCPUs.", "r²SCAN single point with band energies, 3 runs (15 atoms, 3×3×3 k-mesh): from 13 s (bands at 44 k-points) to 25 s (bands at 60 k-points) on 4 vCPUs, summing to 63 s.", "r²SCAN+SOC single point with band energies (15 atoms, 3×3×3 k-mesh, with a search for the band edges over many further k-points): 18 s on 16 vCPUs (Intel Xeon).", "Together these used 10 vCPU-minutes."]}}